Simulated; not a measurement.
{"formula": "NaSr3PtO6", "space_group": "R-3c", "property": "magnetic ground state among collinear orders", "method": {"name": "r²SCAN", "program": "dft", "known_error": "On oxides and halides that come out as metals without a U in our tests, it told rightly whether a magnet has a net moment or is an antiferromagnet in 25 of 44, and gave moments to 32 of 38 that have no magnetic order. Its competing phases and elements may have used any of our builds. Put on one zero, their energies agreed within 0.13 meV per atom in nine of ten, but about one magnetic run in fifty ended in another state."}, "notes": ["The moments are spins alone, and a site's is that within a sphere whose radius is about 0.4 of its atom's shortest bond.", "The values with spin–orbit coupling rest on a further run, with no atom moved and the spins started along c. All the others leave it out.", "Without a U, r²SCAN can turn an insulating oxide or halide with moments into a metal.", "The magnetic orders were compared without spin–orbit coupling, which is strong on Pt, and can change which is lowest.", "r²SCAN can give a metal moments that are too large, or that the real one lacks, and can choose the wrong order."], "caution": "Some of these results are doubtful; see the notes after them.", "structure": {"cell": {"a": 9.624, "c": 11.558}, "sites": [["Na", "6a", 0, 0, 0.25], ["Sr", "18e", 0.3591, 0, 0.25], ["Pt", "6b", 0, 0, 0], ["O", "36f", 0.0233, 0.18, 0.3992]], "relaxed_in": "r²SCAN", "starting_structure": "a calculated one from the Open Quantum Materials Database"}, "values": {"magnetic_order": "ferromagnetic", "kind_of_order_is_decided_in_this_method": true, "net_moment_μB_per_formula_unit": 1.0, "magnetisation_T": 0.075, "site_moments_μB": {"Pt": 0.32, "O": 0.09}, "spin_polarisation_at_fermi_level_percent": -95, "with_spin_orbit": {"sizes_of_spin_moments_μB": {"Pt": 0.23}, "net_spin_moment_μB_per_formula_unit": 0.7}, "without_it_on_the_same_k_points": {"sizes_of_spin_moments_μB": {"Pt": 0.32}, "net_spin_moment_μB_per_formula_unit": 1.0}, "list_of_orders": [{"order": "parallel spins", "energy_meV_per_magnetic_atom": 0}, {"order": "spins opposed in half of the Pt–Pt pairs at 5.78 Å, 1/6 at 5.88 Å and 1/3 at 6.76 Å", "energy_meV_per_magnetic_atom": 8.8}, {"order": "spins opposed in half of the Pt–Pt pairs at 5.78 Å, half at 5.88 Å and 1/3 at 6.76 Å", "energy_meV_per_magnetic_atom": 22}, {"order": "spins opposed in all of the Pt–Pt pairs at 5.78 Å, 1/3 at 5.88 Å and 2/3 at 6.76 Å", "energy_meV_per_magnetic_atom": 24}]}, "ground_state": {"method": "r²SCAN", "program": "dft", "energy_above_hull_meV_per_atom": 0}, "notes_on_the_results": {"notes": ["By their coarse meshes of k-points, the list's energies can be several meV off.", "The polarisation is averaged over about 0.1 eV, and is negative since it favours the minority spin.", "This is the lowest state found from ten collinear starts. The list's distances and energies, per Pt, are from rougher runs with fewer k-points, on the structure relaxed from parallel spins. With the two compared states relaxed and with the full k-points, the best other state of short period (spins opposed in all of the pairs at 5.78 Å, 1/3 at 5.88 Å and 2/3 at 6.76 Å) lies 18.9 meV per Pt higher. An order that turns over less often, as with two layers up and two down, or unevenly, as with one spin in four, lies closer to parallel spins, at +9.0 meV per Pt with the full k-points, but isn't counted as the best other state. The list leaves out further states, from +29 up.", "The Pt ions lie on a symmetry axis and, by a rough count from the net moment, may have their d level partly filled. Uniform strains that split it led to no clearly lower state, but no run started from a Jahn–Teller distortion that alternates from ion to ion. So r²SCAN could have missed a gap that needs such a distortion, or an order of the orbitals or charges.", "The ground state's Fermi level lies about 0.3 eV below a gap of about 2.8 eV, with 2 holes between them for every 22 atoms. The majority spin has a gap of 3.07 eV, with the Fermi level within 0.05 eV of its lower edge."]}}